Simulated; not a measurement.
{"formula": "C3H9HgI3S", "space_group": "P2_1/c", "property": "electric field gradients and quadrupole couplings", "method": {"name": "r²SCAN+rVV10", "program": "dft", "known_error": "These runs use's own PAW data, which differ from the ground state's."}, "notes": ["The gradients are for atoms at rest. Vzz is the tensor's principal value of largest size. A coupling is the size of eQVzz/h, for the isotope's tabulated quadrupole moment Q (Stone, IAEA, INDC(NDS)-0833, 2021). A site's number counts its element's sites in the structure's order.", "Spin–orbit coupling is left out, which can move the gradients at and beside Hg and I. In our tests it moved some heavy elements' by next to nothing, and Bi's in Bi₂Se₃ by over half.", "We haven't compared a gradient at Hg with measurement, so the known error doesn't cover it.", "Our tests had no ²H. Where water or a CH₃, NH₃ or NH₄ group turns, a measured coupling is an average, and can be far smaller.", "The remaining notes are on the crystal's structure and ground state.", "In a crystal of molecules, the gap in r²SCAN+rVV10 was typically 35 to 45% narrower than by G₀W₀ in our tests.", "With spin–orbit coupling a gap in r²SCAN+rVV10 is usually too narrow, so it needn't be nearer the real one than the gap without."], "caution": "The crystal's structure or ground state is in some doubt; see the notes after the results.", "values": {"sites": {"Hg": {"Vzz_1e21_V_per_m2": 34.3, "asymmetry": 0.36, "Vzz_axis": "at 85° to its shortest bond (to I)", "isotope": "201Hg", "quadrupole_coupling_size_MHz": 321, "highest_NQR_line_MHz": 164}, "C1": {"Vzz_1e21_V_per_m2": 3.48, "asymmetry": 0.07}, "C2": {"Vzz_1e21_V_per_m2": 3.46, "asymmetry": 0.12}, "C3": {"Vzz_1e21_V_per_m2": 3.4, "asymmetry": 0.04}, "H1": {"Vzz_1e21_V_per_m2": 2.61, "asymmetry": 0.05, "isotope": "2H", "quadrupole_coupling_size_MHz": 0.18, "highest_NQR_line_MHz": 0.138}, "H2": {"Vzz_1e21_V_per_m2": 2.61, "asymmetry": 0.05, "isotope": "2H", "quadrupole_coupling_size_MHz": 0.18, "highest_NQR_line_MHz": 0.138}, "H3": {"Vzz_1e21_V_per_m2": 2.62, "asymmetry": 0.05, "isotope": "2H", "quadrupole_coupling_size_MHz": 0.181, "highest_NQR_line_MHz": 0.138}, "H4": {"Vzz_1e21_V_per_m2": 2.66, "asymmetry": 0.06, "isotope": "2H", "quadrupole_coupling_size_MHz": 0.184, "highest_NQR_line_MHz": 0.141}, "H5": {"Vzz_1e21_V_per_m2": 2.58, "asymmetry": 0.05, "isotope": "2H", "quadrupole_coupling_size_MHz": 0.178, "highest_NQR_line_MHz": 0.136}, "H6": {"Vzz_1e21_V_per_m2": 2.59, "asymmetry": 0.05, "isotope": "2H", "quadrupole_coupling_size_MHz": 0.179, "highest_NQR_line_MHz": 0.136}, "H7": {"Vzz_1e21_V_per_m2": 2.55, "asymmetry": 0.05, "isotope": "2H", "quadrupole_coupling_size_MHz": 0.176, "highest_NQR_line_MHz": 0.134}, "H8": {"Vzz_1e21_V_per_m2": 2.63, "asymmetry": 0.06, "isotope": "2H", "quadrupole_coupling_size_MHz": 0.182, "highest_NQR_line_MHz": 0.139}, "H9": {"Vzz_1e21_V_per_m2": 2.62, "asymmetry": 0.04, "isotope": "2H", "quadrupole_coupling_size_MHz": 0.181, "highest_NQR_line_MHz": 0.138}, "S": {"Vzz_1e21_V_per_m2": -18.4, "asymmetry": 0.0, "isotope": "33S", "quadrupole_coupling_size_MHz": 30.8, "highest_NQR_line_MHz": 15.4}, "I1": {"Vzz_1e21_V_per_m2": 61.0, "asymmetry": 0.09, "isotope": "127I", "quadrupole_coupling_size_MHz": 1015, "highest_NQR_line_MHz": 304}, "I2": {"Vzz_1e21_V_per_m2": 42.1, "asymmetry": 0.45, "isotope": "127I", "quadrupole_coupling_size_MHz": 700, "highest_NQR_line_MHz": 202}, "I3": {"Vzz_1e21_V_per_m2": 53.3, "asymmetry": 0.05, "isotope": "127I", "quadrupole_coupling_size_MHz": 886, "highest_NQR_line_MHz": 266}}}, "structure": {"cell": {"a": 8.482, "b": 14.872, "c": 11.634, "beta": 128.26}, "sites": [["Hg", "4e", 0.1759, 0.0294, 0.429], ["C", "4e", 0.0954, 0.1855, 0.8835], ["C", "4e", 0.4154, 0.2231, 0.8838], ["C", "4e", 0.463, 0.1113, 0.0939], ["H", "4e", 0.0074, 0.7121, 0.7273], ["H", "4e", 0.0213, 0.1348, 0.9026], ["H", "4e", 0.158, 0.2393, 0.9645], ["H", "4e", 0.3165, 0.2434, 0.7692], ["H", "4e", 0.3904, 0.0633, 0.1185], ["H", "4e", 0.3982, 0.5833, 0.3778], ["H", "4e", 0.439, 0.2224, 0.4557], ["H", "4e", 0.4426, 0.6986, 0.5863], ["H", "4e", 0.5068, 0.6749, 0.3492], ["S", "4e", 0.2962, 0.1304, 0.9002], ["I", "4e", 0.0261, 0.5861, 0.3531], ["I", "4e", 0.104, 0.6348, 1.0078], ["I", "4e", 0.4604, 0.5945, 0.8289]], "relaxed_in": "r²SCAN+rVV10", "starting_structure": "a calculated one from the Materials Project"}, "ground_state": {"method": "r²SCAN+rVV10", "program": "dft", "energy_above_hull_meV_per_atom": 0, "magnetic_order": "none"}, "notes_on_the_results": {"notes": ["The remaining notes are on the crystal's structure and ground state.", "The ground state's band edges weren't searched for again with spin–orbit coupling, so its gap with that may be too wide."]}, "run_times": {"this_property": ["r²SCAN+rVV10 single point with electric field gradients (68 atoms, 40 k-points): 97 s on 4 vCPUs (Intel Xeon)."]}}